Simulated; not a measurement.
{"formula": "CaAg3In3", "space_group": "Pmmn", "property": "relaxed structure and formation energy", "method": {"name": "r²SCAN", "program": "dft", "known_error": "On alloys and other crystals with few anions or none in our tests, it missed measured formation enthalpies by 0.05 eV per atom and volumes by 1.5% on average. Its competing phases and elements may have used any of our builds. Put on one zero, their energies agreed within 0.13 meV per atom in nine of ten, but about one magnetic run in fifty ended in another state."}, "notes": ["The hull is built from a list of measured and predicted phases of these elements, in the same method. Most of those were relaxed by a learned potential and then loosely by DFT, which in a few left the potential's cell as it was.", "In our tests the cohesive energies of 22 transition metals missed by 0.4 eV per atom on average, and a compound carries its elements' errors in proportion.", "The states at the Fermi level are averaged over about 0.1 eV.", "A label such as Ag1 counts that element's sites, in the structure's order.", "The formation energy is relative to fcc Ca, fcc Ag and tetragonal In.", "Our list of phases has no other structure of this formula, so none was compared."], "values": {"formation_energy_eV_per_atom": -0.237, "energy_above_hull_meV_per_atom": 48, "cohesive_energy_eV_per_atom": 2.79, "band_gap_eV": 0.0, "states_at_fermi_level_per_eV_per_atom": 0.29, "unenhanced_sommerfeld_coefficient_mJ_per_K2_per_mol_of_atoms": 0.69, "density_g_per_cm3": 7.28, "volume_Å3_per_atom": 23.06, "magnetic_order": "none", "dimensions_of_bonding": 3, "is_polar": false, "nearest_neighbours_Å": {"Ag–In": 2.74, "Ca–Ag": 3.41}, "neighbours": {"Ca": "8 Ag (2 at 3.41, 4 at 3.48 and 2 at 3.60 Å) and 8 In (4 at 3.50, 2 at 3.75 and 2 at 3.97 Å)", "Ag1": "7 In (2 at 2.77, 4 at 2.84 and 1 at 2.94 Å) and 2 Ca at 3.60 Å", "Ag2": "4 In (1 at 2.74 and 3 at 2.90 Å), 3 Ag (2 at 2.77 and 1 at 3.38 Å) and 3 Ca (1 at 3.41 and 2 at 3.48 Å)", "In1": "7 Ag (6 at 2.90 and 1 at 2.94 Å), 4 In at 3.57 Å and 2 Ca at 3.97 Å", "In2": "4 Ag (1 at 2.74, 1 at 2.77 and 2 at 2.84 Å), 5 In (1 at 3.04, 2 at 3.27 and 2 at 3.57 Å) and 3 Ca (2 at 3.50 and 1 at 3.75 Å)"}, "lowest_mixture_of_other_formulas": [{"formula": "Ag3In", "space_group": "Pmmn", "share_of_atoms": 0.571, "formation_energy_eV_per_atom": -0.054, "structure_is_by_analogy": true}, {"formula": "CaIn2", "space_group": "P6_3/mmc", "share_of_atoms": 0.429, "formation_energy_eV_per_atom": -0.594, "structure_is_from": "the Materials Project"}], "energy_above_that_mixture_meV_per_atom": 48}, "structure": {"origin_choice": 2, "cell": {"a": 4.611, "b": 7.666, "c": 9.134}, "sites": [["Ca", "2a", 0.25, 0.25, 0.2437], ["Ag", "2b", 0.25, 0.75, 0.4539], ["Ag", "4e", 0.25, 0.0294, 0.9193], ["In", "2b", 0.25, 0.75, 0.1326], ["In", "4e", 0.25, 0.0519, 0.6196]], "relaxed_in": "r²SCAN", "before_relaxation": {"source": "a guess, made by putting other elements into a structure that a learned potential had relaxed, and scaling its cell", "space_group": "Pmmn", "origin_choice": 2, "cell": {"a": 4.536, "b": 7.957, "c": 9.437}, "sites": [["Ca", "2a", 0.25, 0.25, 0.2032], ["Ag", "2b", 0.25, 0.75, 0.4534], ["Ag", "4e", 0.25, 0.0078, 0.9064], ["In", "2b", 0.25, 0.75, 0.1365], ["In", "4e", 0.25, 0.0461, 0.6173]]}}, "notes_on_the_results": {"notes": ["DFT reaches this structure both by itself and after a learned potential has taken the relaxation's first steps. No distortion of lower symmetry was looked for, except any that an order of spins or orbitals brings, so the crystal may be unstable against one.", "No lower state came from starting with parallel spins."]}, "run_times": {"relaxation_and_ground_state": ["The learned potential PET-MAD, first guess at the structure, which DFT may not use (14 atoms): 12 s on 4 vCPUs (AMD EPYC).", "r²SCAN single point, 3 runs (14 atoms): from 16 s (45 k-points, spin-polarised) to 35 s (108 k-points, light settings) on 4 vCPUs (Intel Xeon), summing to 68 s.", "r²SCAN single point, 3 runs (14 atoms): from 7 s to 16 s (both of those: 108 k-points, spin-polarised, light settings) on 16 vCPUs, summing to 31 s.", "r²SCAN relaxation, 2 runs (14 atoms, 5 steps): 12 s (54 k-points) and 17 s (120 k-points) on 16 vCPUs (Intel Xeon).", "r²SCAN single point with band energies (14 atoms, 144 k-points, bands at 137 k-points): 12 s on 16 vCPUs (AMD EPYC).", "Together these used 25 vCPU-minutes."]}}